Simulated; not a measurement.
{"formula": "Y6GaP2S3", "space_group": "C2/m", "property": "orbital make-up of the electronic states", "method": {"name": "r²SCAN, with Löwdin's projections of the states", "program": "our DFT code", "known_error": "In our tests on 61 crystals, our DFT code and VASP agreed within 0.05 eV on a centre and 1 point on a share nine times in ten, but another choice of orbitals often changes a share by 10 to 60% of itself, and typically moves a centre by 0.1 eV, or by 0.3 for an early metal's d and 0.7 for a metal's p."}, "notes": ["Our DFT code projects the states on free atoms' orbitals, made orthogonal by Löwdin's method, and our own script averages over energy, so counts and shares are approximate.", "A shell's centre is the mean energy of the middle 80% of its filled states, over all its element's atoms, and its marks are the means around their 10% and 90% points. Its count includes its share of the bonds, so a formally empty shell has one too.", "Energies are from the Fermi level, and states are counted down to −17 eV. A shell may have gaps between its marks, so its centre is a mean and needn't be a level. Weight in a distant band can pull a mark far out, and the centre too.", "Densities of states are of both spins, and are converged to about 5%, except beside narrow peaks and in dips. Those at the Fermi level are averaged over about 0.1 eV, so beside a steep edge they take in its tail.", "The rest of the states lies in shells that aren't named, such as most elements' outer s, or in no orbital, as between the atoms. Most metals' empty p shells aren't projected on, so their neighbours' counts and shares take in part of that weight.", "The d shell of Y is wide enough to take in part of the neighbours' states, so its weight in the filled states and at the Fermi level can be too high."], "values": {"filled_shells": {"Y 4d": {"electrons_per_atom": 2.0, "centre_eV": null, "lower_mark_eV": null, "upper_mark_eV": -0.6}, "Ga 4s": {"electrons_per_atom": 1.2, "centre_eV": -6.05, "lower_mark_eV": -6.8, "upper_mark_eV": -4.7}, "Ga 4p": {"electrons_per_atom": 2.4, "centre_eV": -1.15, "lower_mark_eV": -3.6, "upper_mark_eV": -0.5}, "P 3p": {"electrons_per_atom": 4.0, "centre_eV": -3.2, "lower_mark_eV": -4.3, "upper_mark_eV": -2.5}, "S 3p": {"electrons_per_atom": 4.7, "centre_eV": -4.96, "lower_mark_eV": -5.8, "upper_mark_eV": -3.9}}, "states_at_the_fermi_level_per_eV_per_atom": 0.25, "mean_states_per_eV_per_atom_in_ranges_from_the_fermi_level": {"−1.5 to 0 eV": 0.36, "−0.3 to 0 eV": 0.23, "0 to 0.3 eV": 0.3, "0 to 1.5 eV": 0.4}, "shares_at_the_fermi_level_percent": {"Y 4d": 73, "Ga 4p": 12, "S 3p": 5, "P 3p": 4, "the rest": 5}, "states_at_the_fermi_level_per_eV_per_atom_of_its_element": {"Y 4d": 0.37, "Ga 4s": 0.003, "Ga 4p": 0.36, "P 3p": 0.064, "S 3p": 0.052}}, "structure": {"cell": {"a": 17.483, "b": 3.949, "c": 8.077, "beta": 103.41}, "sites": [["Y", "4i", 0.166, 0, 0.0884], ["Y", "4i", 0.1695, 0, 0.5779], ["Y", "4i", 0.499, 0, 0.7459], ["Ga", "2a", 0, 0, 0], ["P", "4i", 0.3326, 0, 0.6646], ["S", "2c", 0, 0, 0.5], ["S", "4i", 0.3312, 0, 0.1688]], "relaxed_in": "r²SCAN", "starting_structure": "a calculated one from the Alexandria database"}, "ground_state": {"method": "r²SCAN", "program": "our DFT code", "energy_above_hull_meV_per_atom": 34, "magnetic_order": "none"}, "notes_on_the_results": {"notes": ["Part of Y 4d lies far down, among the s bands, which pull its lower mark down to −9.4 eV, and can pull its centre too, which comes out at −3.39 eV, so neither is given as a value.", "Within 1.5 eV of the Fermi level the density of states, per eV and atom and averaged over about 0.1 eV, is highest (0.65) at −0.90 eV. It stays above half of that from −1.28 to −0.68 eV. Within 1.5 eV of the Fermi level it is lowest (0.17) at the lower end of that range."]}, "run_times": {"this_property": ["Our DFT code, r²SCAN single point with density of states (12 atoms, 405 k-points, 2,601-point k-mesh for the density of states): 2.6 min on 16 vCPUs (Intel Xeon)."]}}